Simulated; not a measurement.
{"formula": "PtSe2", "space_group": "Pbca", "property": "spin–orbit splittings at the band edges", "method": {"name": "r²SCAN with spin–orbit coupling", "program": "dft", "known_error": "In our tests on 11 semiconductors with no atom heavier than tellurium, r²SCAN's split-off energies were typically 5% under the measured ones (in Carrier and Wei, arXiv:cond-mat/0403409), while its gaps are usually too narrow, and its spin splittings have had only one test against measurement (Sakano et al., arXiv:1205.3005)."}, "notes": ["The bands, and so the gap, were made self-consistent with spin–orbit coupling, with no atom moved.", "The crystal has an inversion, which with time reversal keeps every level twofold, so no band's spins are split.", "Coordinates of k are in the reciprocal axes of the conventional cell."], "caution": "The crystal's structure or ground state is in some doubt; see the notes after the results.", "values": {"r²SCAN_gap_without_the_coupling_eV": 1.01, "r²SCAN_gap_with_the_coupling_eV": 0.96, "valence_top_at": "Γ", "conduction_bottom_at": "near k = (0.27, 0.41, 0)", "valence_spin_splitting_meV": 0, "valence_spin_splitting_coefficient_α_eV_Å": 0, "conduction_spin_splitting_meV": 0, "conduction_spin_splitting_coefficient_α_eV_Å": 0}, "measured": ["Measured on PtSe2 (1T, P-3m1): band gap 0.62 eV (film, bilayer, scanning tunneling spectroscopy)."], "structure": {"cell": {"a": 5.708, "b": 5.856, "c": 8.227}, "sites": [["Pt", "4a", 0, 0, 0], ["Se", "8c", 0.1124, 0.1207, 0.4099]], "relaxed_in": "r²SCAN+rVV10", "starting_structure": "a calculated one from the Alexandria database"}, "ground_state": {"method": "r²SCAN+rVV10", "program": "dft", "energy_above_hull_meV_per_atom": 133, "magnetic_order": "none"}, "notes_on_the_results": {"notes": ["Without the coupling, neither edge is a threefold level that lies clear of the other bands, so no split-off energy is given.", "The remaining notes are on the crystal's structure and ground state.", "The crystal lies 133 meV per atom above another structure of this formula, a measured one (COD 1539198) in space group P-3m1.", "At its size, the gap in r²SCAN+rVV10 is typically 20 to 40% too narrow, by our tests, and can be under half the real one."]}, "run_times": {"this_property": ["r²SCAN single point, 2 runs (12 atoms): 8 s (36 k-points) and 19 s (150 k-points) on 4 vCPUs (AMD EPYC).", "r²SCAN single point with band energies (12 atoms, 36 k-points, bands at 72 k-points): 9 s on 16 vCPUs (AMD EPYC).", "r²SCAN single point with band energies, 2 runs (12 atoms, 36 k-points): 10 s (bands at 10 k-points) and 11 s (bands at 20 k-points) on 4 vCPUs (AMD EPYC).", "r²SCAN+SOC single point with band energies (12 atoms, 36 k-points, with a search for the band edges over many further k-points): 17 s on 16 vCPUs (AMD EPYC).", "Together these used 10 vCPU-minutes."]}}